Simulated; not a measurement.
{"formula": "V4O3F9", "space_group": "P1", "property": "refractive index and optical absorption", "method": {"name": "r²SCAN+U by independent particles, moved to HSE06's gap, without excitons, local fields, phonons or spin–orbit coupling", "program": "dft", "known_error": "We have no test on magnets, and in our tests on 54 other crystals with direct gaps over 1.2 eV, it missed the refractive index measured below the gap by 3% on average."}, "notes": ["HSE06 can hold up moments and open a false gap in a compound that is really a metal, as many with one d electron or a mixed valence are.", "The onsets share the error of HSE06's gap. In our tests on seven magnetic oxides of Ti or V, HSE06's gap was 0.9 to 2.2 eV wider than the measured one.", "The remaining notes are on the crystal's structure and ground state.", "In our tests on five chlorides and bromides, the gap in r²SCAN with a U was up to 1.5 eV too narrow. We have tested no fluoride, whose gap may be several eV too narrow.", "r²SCAN+U can choose the wrong magnetic order, or give one to a crystal that really has none."], "caution": "Some of these results are doubtful; see the notes after them.", "structure": {"cell": {"a": 5.103, "b": 5.292, "c": 17.147, "alpha": 89.13, "beta": 81.73, "gamma": 61.19}, "sites": [["V", "1a", 0, 0, 0], ["V", "1a", 0.0013, 0.4831, 0.5015], ["V", "1a", 0.2232, 0.834, 0.6259], ["V", "1a", 0.2271, 0.3562, 0.1253], ["V", "1a", 0.4476, 0.2574, 0.7469], ["V", "1a", 0.4573, 0.7129, 0.2498], ["V", "1a", 0.69, 0.6351, 0.8768], ["V", "1a", 0.6938, 0.1159, 0.3787], ["O", "1a", 0.1254, 0.1857, 0.0428], ["O", "1a", 0.1312, 0.6708, 0.5423], ["O", "1a", 0.2676, 0.5295, 0.6916], ["O", "1a", 0.329, 0.817, 0.9144], ["O", "1a", 0.3285, 0.5278, 0.2086], ["O", "1a", 0.3334, 0.2973, 0.4172], ["F", "1a", 0.1448, 0.3963, 0.8384], ["F", "1a", 0.1459, 0.891, 0.3391], ["F", "1a", 0.1965, 0.1523, 0.5656], ["F", "1a", 0.2048, 0.6576, 0.0595], ["F", "1a", 0.2467, 0.0586, 0.1929], ["F", "1a", 0.2992, 0.0112, 0.7164], ["F", "1a", 0.6441, 0.6268, 0.5853], ["F", "1a", 0.6448, 0.1261, 0.0835], ["F", "1a", 0.6513, 0.9365, 0.289], ["F", "1a", 0.661, 0.4381, 0.7877], ["F", "1a", 0.7002, 0.9257, 0.8099], ["F", "1a", 0.7083, 0.4141, 0.3141], ["F", "1a", 0.7578, 0.292, 0.9345], ["F", "1a", 0.7642, 0.7692, 0.4336], ["F", "1a", 0.7981, 0.0541, 0.6647], ["F", "1a", 0.8076, 0.5863, 0.1659], ["F", "1a", 0.8261, 0.7684, 0.9578], ["F", "1a", 0.8287, 0.2487, 0.4613]], "relaxed_in": "r²SCAN+U (U = 1 eV on V)", "starting_structure": "a calculated one from the Materials Project"}, "values": {"refractive_index_at_long_wavelengths": 1.92, "electronic_permittivity": 3.69, "refractive_index_at_589_nm": 2.07, "refractive_index_at_589_nm_by_polarisation": {"at 46° from b": 1.87, "at 38° from a": 2.02, "at 45° from b": 2.3}, "birefringence_at_long_wavelengths": 0.3, "birefringence_at_589_nm": 0.435, "abbe_number": null, "onset_of_direct_absorption_at_1_per_μm_eV": 2.79, "onset_above_band_gap_eV": 0.33, "onset_of_direct_absorption_at_10_per_μm_eV": 3.0, "direct_absorption_at_589_nm_per_μm": 0, "efficiency_of_an_ideal_solar_cell_0.5_μm_thick_by_direct_absorption_percent": 8.7}, "ground_state": {"method": "r²SCAN+U", "program": "dft", "energy_above_hull_meV_per_atom": 1, "magnetic_order": "antiferromagnetic"}, "notes_on_the_results": {"notes": ["Every transition is moved up by 1.31 eV, which makes the least direct gap 2.51 eV, as in HSE06. The band gap in HSE06 is 2.46 eV, and without phonons nothing is absorbed between the two.", "The transition across r²SCAN+U's least direct gap is forbidden or nearly so: its Kane energy 2|p|²/m is under 0.01 eV. No transition at that point up to 3.0 eV higher has a mean Kane energy of 1 eV.", "Some polarisation reaches 1 per μm at 2.55 eV, and at 3.00 eV all of them do, a spread of 0.45 eV. The first polarisation lies at 33° from c and the last at 44° from b, 56° apart. In between, the strongest absorption falls back to 1.5 per μm, at 2.66 eV.", "Up to 10 eV, the mean ε₂, smoothed by 0.1 eV, has peaks of 5.7 at 3.4 eV and 3.3 at 7.1 eV.", "The mean index rises by 0.2191 from 656 to 486 nm, for an Abbe number of 4.9, which doesn't count, since the crystal absorbs at or near those wavelengths.", "Sunlight (AM1.5G) offers 6.7 mA/cm² above the band gap of 2.46 eV, of which a film 500 nm thick on a mirror, with no reflection at its front, absorbs 4.4 by direct transitions. With only the radiative loss of a perfect absorber with that gap, a film's efficiency would be 8.7%. That is as uncertain as the absorption near the edge.", "The shift exceeds the gap that it corrects, so the strength of the absorption near the edge is uncertain. Where that absorption is strong, the index is uncertain too, even at long wavelengths. In a magnet one shift for all transitions is crude, and those within an ion's own shell, which colour many such crystals, are missing."]}, "run_times": {"this_property": ["HSE06 single point with band energies (64 atoms, 8 k-points, bands at 4 k-points, spin-polarised): 2.9 min on 32 vCPUs (AMD EPYC).", "r²SCAN+U single point with independent-particle optics (64 atoms, 64 k-points, 523 bands, k·p interpolation between the k-points, spin-polarised): 22 min on 16 vCPUs (Intel Xeon).", "r²SCAN+U single point with independent-particle optics (64 atoms, 64 k-points, 1 k-point for the optics, 160 empty bands, spin-polarised): 27 min on 16 vCPUs (Intel Xeon).", "Together these used 15 vCPU-hours."]}}